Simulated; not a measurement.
{"formula": "CrMo2S4", "space_group": "C2/c", "property": "magnetic moments under pressure", "method": {"name": "r²SCAN, from cells of slightly less and more volume with the shape and atoms relaxed, at 0 K", "program": "dft", "known_error": "In our tests of r²SCAN on three strongly magnetic metals, the net moment's fall with pressure was within 12% of the measured one in two of them, but three times too small in YFe₂, and in 29 crystals whose d ln m/d ln V was 1 or more, another meta-GGA found no magnetic order in half, and typically differed by a factor of two in the rest."}, "notes": ["The remaining notes are on the crystal's structure and ground state.", "A measured crystal that otherwise matches it is reported with a distortion to a lower symmetry, which the calculated one lacks.", "r²SCAN can give a metal moments that are too large, or that the real one lacks, and can choose the wrong order."], "caution": "The crystal's structure or ground state is in some doubt; see the notes after the results.", "structure": {"cell": {"a": 11.921, "b": 6.555, "c": 13.018, "beta": 113.76}, "sites": [["Cr", "4e", 0, 0.1235, 0.25], ["Cr", "4e", 0, 0.6318, 0.25], ["Mo", "8f", 0.1532, 0.1491, 0.5064], ["Mo", "8f", 0.1604, 0.3983, 0.0077], ["S", "8f", 0.0039, 0.1302, 0.606], ["S", "8f", 0.0111, 0.3824, 0.1133], ["S", "8f", 0.2167, 0.1279, 0.3545], ["S", "8f", 0.2338, 0.3777, 0.8655]], "relaxed_in": "r²SCAN", "starting_structure": "a measured one from the Crystallography Open Database"}, "values": {"log_moment_slope_with_log_volume": 0.85, "hydrostatic_bulk_modulus_GPa": 92.6}, "ground_state": {"method": "r²SCAN", "program": "dft", "energy_above_hull_meV_per_atom": 15, "magnetic_order": "antiferromagnetic"}, "notes_on_the_results": {"notes": ["With 2% less and more volume (steps of 0.02 in ln V), and the shape and atoms relaxed, in the same magnetic order, the pressure changes by +1.94 and −1.77 GPa, which is a bulk modulus of 92.6 GPa. Each 1% of volume changes a by 0.24%, b by 0.28% and c by 0.47%, and the angles too.", "The integral of the spin density's size, which is 0.62 μB per atom, changes by −1.76% when squeezed and by +1.64% when stretched, so d ln m/d ln V is 0.85.", "The remaining notes are on the crystal's structure and ground state.", "The crystal's relaxation began in space group Cc with 28 atoms in the primitive cell, and ended within 0.03 Å of the higher symmetry of space group C2/c.", "The ground state's bands, in r²SCAN, touch or overlap only slightly, and that functional can close a real gap."]}, "run_times": {"this_property": ["r²SCAN relaxation in a fixed cell, 9 runs (56 atoms, 108 k-points, spin-polarised): from 3.3 min (1 step) to 9.5 min (5 steps) on 16 vCPUs (AMD EPYC), summing to 60 min."]}}